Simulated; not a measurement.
{"film": "amorphous Ga–Zn oxide (Ga:Zn = 2:1)", "defect": "one added H", "series": "Added H atoms in amorphous Ga–Zn oxide (Ga:Zn = 2:1), from site to site", "method": "Plane-wave PAW DFT in our DFT code, at the one k-point (¼, ¼, ¼) and at the film's own fixed lattice. r²SCAN found the structures, with the middle of a smooth cutoff at 330 eV in the searches and then at 540 eV. HSE06, DD-PBE0 and HISS are single points at those structures, at 510 eV. DD-PBE0 has 1/ε∞ = 0.313 of exact exchange, by the film's calculated ε∞, and HISS is a double range-separated hybrid. An even number of electrons was relaxed without spin, and then tested for a lower magnetic state in r²SCAN, but in the hybrids only at saddles with a narrow gap. \"HSE06, relaxed\" is no single point, but has each structure converged again in HSE06. At each charge DFT relaxed starting structures about the site, and for a full shell that stayed there a learned potential proposed more. The lowest form at the site was taken, which needn't be the lowest in the cell. Where hops were searched, it then settled, step by step, into any lower minimum that it reaches with its electrons kept, either over less than 0.2 eV or, if that minimum is no hop away, by a way no higher than its lowest hop. Values are for the settled form unless they say otherwise. H was searched throughout one sphere, of radius 3.5 Å about an O, so its forms lie at different places. At +1 it's a hydroxyl. At −1 it was searched as H⁻ on metal, and separately as a hydroxyl beside two electrons that metals trap within 4.2 Å of the H, and a level takes the lower of those in each method unless it says otherwise. That second search mostly began by drawing two metals together as the O between them made way. It had no learned potential, hops or settling, so how fast its form arises is unknown, and charge 0 wasn't started from it. A formation energy has the Fermi level at the conduction edge, counts O from ½O₂ and H from ½H₂ at rest, and has Kumagai and Oba's correction for a charge's images. A level (q/q′) is the Fermi level at which those charges tie. Levels are counted from the same method's conduction edge in the perfect cell, with its atoms at rest, so a negative one is in the gap and a positive one in the band. That edge is at Γ, from a 2×2×2 mesh. Electrons that spread over more than a quarter of the atoms are the band's, and give no value. Atoms' shares and charges, lengths and harmonic wavenumbers are r²SCAN's. A free energy adds the ideal gas and three modes for each atom that comes or goes, and no other change in the film's vibrations or edges. To see whether the glass itself had relaxed, each full shell's form was undone, with any missing O put back in the best of up to 25 holes. A form one hop away wasn't, and may include such a gain. It's the end of one of the lowest few hops, and others may end lower. In, Ga and Zn count as bonded to O within 2.65, 2.35 and 2.5 Å, and to H within 2.45, 2.2 and 2.25. A bond to O is broken or made if it passes that by 0.15 Å on both sides. Coordinates are in Å from the O, the vacant site, the H or the middle of two H.", "film's_making": "The film is modelled by 8 cubic, periodic and stoichiometric cells of 168 atoms, with no surface and no hydrogen of their own. A learned potential cooled each from a melt, at 10 K/ps from 1,900 to 700 K, at no pressure. r²SCAN relaxed the cells to zero pressure, though a cube keeps a shear stress of about 1 GPa, and aged them: it put a vacancy (neutral, and +2) or a proton at each O, or a hydride beside each metal atom, relaxed, undid that and relaxed again, and kept any form that was over 0.04 eV lower with no O–O or metal–metal bond. A wider search can still find lower ones. A sputtered or ALD film isn't made so, and its structure may differ.", "known_errors": "At 34 sites r²SCAN's search was repeated with twice the effort and another seed. Of their 60 forms, 49 kept their energy within 0.05 eV. Seven came out lower, by up to 0.4 eV (about 30% of r²SCAN's gap), and four higher, by up to 0.75. Forms in five compositions were relaxed again in cells eight times as large, in r²SCAN at the lower cutoff and with no new search. Some bare vacancies then gave their electrons to the band, and fell by 0.4 to 1.5 eV (30% of r²SCAN's gap or more), so the small cell can hold forms that a film wouldn't. They were all three neutral ones whose filled level lay within 0.3 eV of the conduction edge, three of 13 from there to 0.7, and seven of nine at +1 within 0.6, but none of 13 deeper forms. With electrons kept at the defect, 39 levels moved by 0.05 eV (root mean square; 4% of that gap), and 81 formation energies by 0.06, but 20 others, in which more than five atoms move over 0.5 Å, by 0.18 (15%). At the same structures, 16 r²SCAN levels differed in VASP by 0.04 eV, and 40 formation energies by 0.07 (root mean squares; 3 and 5% of the gap). From each method's conduction edge, 29 levels lay on average 0.57 eV higher in r²SCAN than in the RPA with G₀W₀'s edge, and 0.40 higher in HSE06 (19 and 14% of G₀W₀'s gap). DD-PBE0's and HISS's differed from the RPA's by 2 and 5% of it (root mean squares), though their gaps are 17% wider. Those tests were made before the hydroxyl was searched at −1. With about twice the starts its energy stayed within 0.05 eV at 17 of 24 sites, fell at six, by up to 0.3 eV (about 25% of r²SCAN's gap), and rose at one, by 0.4. A site then also starts from the whole cell's other minima, which lowered about one in eight, by a median of 0.3 eV and up to 1.2. Others may be missed by as much. In cells eight times as large, 20 forms with two electrons trapped beside one H were relaxed again too. Five of the nine whose filled level lay over r²SCAN's conduction edge or within 0.3 eV of it gave them to the band, but none of 11 deeper ones. With their electrons kept, their levels moved by 0.05 eV (root mean square; 3% of r²SCAN's gap). With the hydroxyl, 13 r²SCAN levels differed in VASP by 0.02 eV (2% of the gap), and 11 lay on average 0.57 eV over the RPA's, HSE06's 0.36 over, DD-PBE0's 0.04 under and HISS's 0.06 over (19, 12, 1 and 2% of G₀W₀'s gap). The correction for images puts its whole charge at the H, which by a model of two point charges lowers its level by about 0.02 eV.", "lab_check": "We found no measured thermodynamic level or formation energy of this defect in an amorphous film, so those and their trends with composition are unchecked. r²SCAN and HSE06 make H a shallow donor in crystalline ZnO, In₂O₃ and β-Ga₂O₃, as H or muonium is observed to be, while DD-PBE0 and HISS put its (+1/−1) level 0.3 eV under β-Ga₂O₃'s conduction edge. In dense amorphous InGaZnO₄ each method makes the lowest H⁺ stabler than the lowest H⁻ up to the conduction edge, in all eight cells, and in HSE06 no neutral atom was stable at any of 58 sites, as measured carriers and muons imply. A hydroxyl beside two trapped electrons, which was searched after that check, is stabler than the cell's lowest H⁺ at the edge in one of them in DD-PBE0 and HISS, and in none in r²SCAN or HSE06. With no bar set, H⁻'s filled level there (at the 50 or so sites where it stood out from the valence band) was on average 27% shallower in HSE06 than a measured state that grows with H but may be OH's, and 3 to 6% deeper in HISS and DD-PBE0. Five of hydrogen's harmonic wavenumbers in crystalline ZnO and In₂O₃ were 5.3% from measured ones in r²SCAN (root mean square, with the stretches' anharmonicity taken out), which just misses our bar of 5%. HSE06's gap of amorphous InGaZnO₄ is 21% under measured ones, and DD-PBE0's and HISS's are 8 to 9% over.", "cell": {"atoms": "Ga48 Zn24 O96", "side_Å": 12.8, "film's_density_g/cm³": 5.08}, "site": "cell 4, site 103, an O that was chosen at random, apart from its cell's others", "cell's_gap_eV": {"r²SCAN": 1.93, "HSE06": 3.16, "DD-PBE0": 4.5, "HISS": 4.12, "HSE06, relaxed": 3.23}, "calculated_static_permittivity_in_the_correction": 10.4, "charges": [{"charge": "+1", "starting_structures": "58, of which 10 went to another place or bonding", "hydrogen_is": "a hydroxyl", "hydrogen": [{"nearest_O_Å": 0.98, "next_O_Å": 1.8, "between_those_O_Å": 2.69, "nearest_O's_metals": "Ga at 1.87 Å (5 O), Ga at 1.98 Å (5 O)", "Bader_charge_e": 0.63}], "from_the_chosen_site_Å": 2.75, "film's_change": {"furthest_move": "Zn by 0.70 Å", "move_over_0.5_Å": "2 Zn", "bonds_broken": "1 Zn–O", "bonds_made": "2 Zn–O"}, "atoms_within_3.5_Å_xyz": "H 0.00 0.00 0.00; O -0.44 0.12 0.87; O 0.26 0.60 -1.68; Ga 0.25 1.62 1.75; Zn -1.72 0.74 -1.65; Ga -1.53 -1.36 1.59; O -1.18 -2.37 0.07; O 0.78 2.67 0.18; Ga 0.86 2.38 -1.65; O 2.35 -0.19 1.99; Ga 0.94 -0.55 -2.94; O -0.17 -1.86 2.76; O -1.92 2.55 -1.00; Ga 1.70 -1.90 2.35", "H's_wavenumbers_cm⁻¹": [3430, 1138, 666], "formation_energy_eV": {"r²SCAN": -0.38, "HSE06": -0.08, "DD-PBE0": 0.51, "HISS": 0.4, "HSE06, relaxed": -0.05}, "of_which_the_images'_correction_in_r²SCAN_eV": 0.14}, {"charge": "0", "searched_without": "any start from the hydroxyl beside trapped electrons, which with one electron may be a form too, and the lowest", "starting_structures": "2, of which 1 trapped their charge elsewhere in the film and 1 gave electrons to the conduction band", "no_form": "r²SCAN found none here, and the hybrids weren't tried."}, {"charge": "−1", "searched_as": "H⁻ on metal", "starting_structures": "45, of which 5 went to another place or bonding and 2 gave electrons to the conduction band", "hydrogen_is": "H on metal", "hydrogen": [{"nearest_O_Å": 2.461, "its_metals": "Ga at 1.54 Å (3 O)", "Bader_charge_e": -0.39}], "from_the_chosen_site_Å": 2.66, "film's_change": {"furthest_move": "O by 1.75 Å", "move_over_0.5_Å": "3 O and 2 Zn", "bonds_broken": "2 Ga–O and 1 Zn–O", "bonds_made": "2 Ga–O and 2 Zn–O"}, "atoms_within_3.5_Å_xyz": "H 0.00 0.00 0.00; Ga -1.01 0.32 1.11; O 0.47 -2.15 -1.10; O -1.57 0.35 -2.03; Ga -0.96 -1.37 -2.00; O -0.05 0.23 2.69; Ga 2.19 -1.44 -0.84; O -1.60 2.10 0.94; O 1.07 1.89 -1.87; O 2.89 0.24 -0.21; O -2.45 -0.79 1.44; Ga 2.30 1.99 -0.49; Zn 1.43 -1.02 2.60; O 2.28 -1.96 1.06; Zn -2.09 2.34 -1.00; O -2.01 -2.54 -1.00", "H's_wavenumbers_cm⁻¹": [2024, 666, 600], "formation_energy_eV": {"r²SCAN": 0.81, "HSE06": 0.59, "DD-PBE0": 0.03, "HISS": 0.23, "HSE06, relaxed": 0.56}, "of_which_the_images'_correction_in_r²SCAN_eV": 0.12, "to_add_for_a_free_energy_eV": {"for its H, against 0.05 bar of H₂": {"100 °C": 0.32}}}, {"charge": "−1", "searched_as": "a hydroxyl beside two trapped electrons", "starting_structures": "85, of which 20 went to another place or bonding, 9 gave electrons to the conduction band and 1 trapped their charge elsewhere in the film", "hydrogen_is": "a hydroxyl", "hydrogen": [{"nearest_O_Å": 0.994, "next_O_Å": 1.66, "between_those_O_Å": 2.65, "nearest_O's_metals": "Ga at 1.86 Å (5 O), Ga at 1.93 Å (5 O)", "Bader_charge_e": 0.64}], "trapped_electrons": {"of_the_highest_filled_level": "Ga with 3 O has 27% (and gains 0.81 e), Zn with 3 O has 21% (and gains 0.39 e)", "closest_of_those_metals": "Ga–Zn at 2.56 Å, against 3.43 in the perfect film"}, "from_the_chosen_site_Å": 3.13, "film's_change": {"furthest_move": "O by 2.23 Å", "move_over_0.5_Å": "4 O, 3 Zn and 2 Ga", "bonds_broken": "2 Ga–O and 3 Zn–O", "bonds_made": "1 Ga–O and 4 Zn–O"}, "atoms_within_3.5_Å_xyz": "H 0.00 0.00 0.00; O -0.09 -0.17 0.98; O -0.02 0.35 -1.62; Ga 0.14 1.41 1.93; Ga -1.75 -1.10 1.29; O 0.50 2.46 0.29; O -2.58 0.22 0.03; Ga 0.62 2.12 -1.54; Zn -2.06 0.12 -1.88; O -1.50 -2.54 0.12; Ga 0.65 -0.79 -2.90; O 2.26 -0.48 2.23; O -1.64 2.18 1.99; O -0.56 -1.98 2.72; O 3.21 -1.06 -0.53; Ga -2.62 2.20 0.20; Ga 1.33 -2.07 2.46", "H's_wavenumbers_cm⁻¹": [3129, 1234, 906], "trapped_electrons'_Kohn–Sham_level_eV": {"r²SCAN": -1.02, "HSE06": -1.74, "DD-PBE0": -2.91, "HISS": -2.33, "HSE06, relaxed": -1.76}, "formation_energy_eV": {"r²SCAN": 0.51, "HSE06": 0.34, "DD-PBE0": -0.13, "HISS": 0.15, "HSE06, relaxed": 0.31}, "of_which_the_images'_correction_in_r²SCAN_eV": 0.08, "relaxed_at_+1,_in_r²SCAN_at_the_lower_cutoff": {"over_the_form_given_at_+1_eV": 0.37, "film's_furthest_atom_from_its_first_place_Å": 1.36}}], "level_(+1/−1)_from_the_conduction_edge_eV": {"r²SCAN": 0.45, "HSE06": 0.21, "DD-PBE0": -0.32, "HISS": -0.12, "HSE06, relaxed": 0.18}, "that_level_with_each_form_at_−1_eV": {"searched as H⁻ on metal": {"r²SCAN": 0.59, "HSE06": 0.33, "DD-PBE0": -0.24, "HISS": -0.08, "HSE06, relaxed": 0.31}, "searched as a hydroxyl beside two trapped electrons": {"r²SCAN": 0.45, "HSE06": 0.21, "DD-PBE0": -0.32, "HISS": -0.12, "HSE06, relaxed": 0.18}}, "stable_charge_at_the_conduction_edge,_before_any_hop": {"r²SCAN": "+1", "HSE06": "+1", "DD-PBE0": "−1", "HISS": "−1", "HSE06, relaxed": "+1"}, "those_methods_agree_on_it": false, "notes": ["In the first form at −1, the film doesn't go back once the defect is undone, but in r²SCAN stays 0.98 eV over where it began.", "In the second form at −1, the film doesn't go back once the defect is undone, but in r²SCAN stays 0.92 eV over where it began."], "note_on_the_runs": "A run of rough relaxations has up to four, with the time of all and the steps of the longest.", "run_times": ["rough r²SCAN relaxations of a search, in our DFT code, 55 runs (168 to 169 atoms): 102 to 2,421 s each on 4 vCPUs (AMD EPYC, Intel Xeon).", "relaxations with a learned potential, and not DFT, 2 runs (169 atoms): 3 to 8 s each on one shared H100.", "r²SCAN relaxation and single point, in our DFT code, 5 runs (168 to 169 atoms): 154 to 656 s each on 8 vCPUs (AMD EPYC, Intel Xeon).", "single points in HSE06, DD-PBE0, HISS, with the search for lower states, in our DFT code, 3 runs (169 atoms): 638 to 1,923 s each on 16 vCPUs (AMD EPYC, Intel Xeon).", "HSE06 relaxation and single point, in our DFT code, 3 runs (169 atoms): 543 to 973 s each on 16 vCPUs (AMD EPYC, Intel Xeon).", "r²SCAN force constants by finite differences, in our DFT code, 3 runs (169 atoms): 166 to 367 s each on 8 vCPUs (AMD EPYC).", "the molecule H₂ in each method, in our DFT code (2 atoms): 56 s on one H200.", "rough r²SCAN relaxations of a search, in our DFT code (168 atoms): 7 s on one H200.", "r²SCAN relaxation and single point, in our DFT code (168 atoms): 10 s on one H200.", "single points in HSE06, DD-PBE0, HISS, with the search for lower states, in our DFT code (168 atoms): 38 s on one H200.", "HSE06 relaxation and single point, in our DFT code (168 atoms): 18 s on one H200.", "single points in r²SCAN, HSE06, DD-PBE0, HISS, with the search for lower states, in our DFT code (168 atoms): 110 s on one H200.", "single points in HSE06, with the search for lower states, in our DFT code (168 atoms): 33 s on one H200."]}